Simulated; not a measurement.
{"formula": "ZnCrF5", "space_group": "P2_1/c", "property": "magnetic ground state among collinear orders", "method": {"name": "r²SCAN+U (U = 1 eV on Cr)", "program": "dft", "known_error": "On oxides and halides with a U in our tests, it told rightly whether a magnet has a net moment or is an antiferromagnet in 158 of 184, missed measured ordered moments by 0.3 μB on average, and gave an order to 10 of 11 that really have none. Its competing phases and elements may have used any of our builds. Put on one zero, their energies agreed within 0.13 meV per atom in nine of ten, but about one magnetic run in fifty ended in another state."}, "notes": ["The moments are spins alone, and a site's is that within a sphere whose radius is about 0.4 of its atom's shortest bond.", "In our tests on five chlorides and bromides, the gap in r²SCAN with a U was up to 1.5 eV too narrow. We have tested no fluoride, whose gap may be several eV too narrow."], "caution": "Some of these results are doubtful; see the notes after them.", "values": {"magnetic_order": "ferromagnetic", "kind_of_order_is_decided_in_this_method": false, "net_moment_μB_per_formula_unit": 3.0, "magnetisation_T": 0.41, "site_moments_μB": {"Cr": 2.38}, "list_of_orders": [{"order": "parallel spins", "energy_meV_per_magnetic_atom": 0}, {"order": "spins opposed in none of the Cr–Cr pairs at 3.67 Å, none at 5.05 Å, 1/4 at 5.18 Å and half at 5.22 Å", "energy_meV_per_magnetic_atom": 0.1}, {"order": "spins opposed in none of the Cr–Cr pairs at 3.67 Å, none at 5.05 Å, half at 5.18 Å and all at 5.22 Å", "energy_meV_per_magnetic_atom": 0.3}, {"order": "spins opposed in half of the Cr–Cr pairs at 3.67 Å, none at 5.05 Å, half at 5.18 Å and half at 5.22 Å", "energy_meV_per_magnetic_atom": 0.3}, {"order": "spins opposed in all of the Cr–Cr pairs at 3.67 Å, none at 5.05 Å, half at 5.18 Å and all at 5.22 Å", "energy_meV_per_magnetic_atom": 0.5}]}, "structure": {"cell": {"a": 5.048, "b": 9.684, "c": 7.326, "beta": 109.04}, "sites": [["Zn", "4e", -0.0113, -0.004, 0.2671], ["Cr", "4e", 0.4083, 0.2427, 0.1216], ["F", "4e", 0.0987, 0.1197, 0.0876], ["F", "4e", 0.1596, 0.1069, 0.5156], ["F", "4e", 0.2707, 0.6439, 0.837], ["F", "4e", 0.3631, 0.5895, 0.278], ["F", "4e", 0.3804, 0.1911, 0.863]], "relaxed_in": "r²SCAN+U (U = 1 eV on Cr)", "starting_structure": "a calculated one from the Alexandria database"}, "ground_state": {"method": "r²SCAN+U", "program": "dft", "energy_above_hull_meV_per_atom": 50}, "notes_on_the_results": {"notes": ["By their coarse meshes of k-points, the list's energies can be several meV off.", "The lowest orders that were compared lie within 1 meV per magnetic atom of each other, so in this method the crystal would order only below about 10 K, if at all, unless other pairs of spins couple more strongly.", "The magnetic order is undecided, since the lowest states are too close to rank with confidence. One of them has opposed spins and no net moment, and the values are for another. The pairs that F bridges at over 140° are Cr–F–Cr at 3.67 Å (145°).", "This is the lowest state found from 15 collinear starts. The list's distances and energies, per Cr, are from rougher runs with fewer k-points, on the structure relaxed from parallel spins. The gap depends on the order: in r²SCAN+U and on the same k-points, another state, with opposed spins and no net moment, has a gap that is 0.07 eV wider. In the rougher runs, an opposed order at +0.5 meV per Cr has a gap in r²SCAN+U that is 0.41 eV wider than parallel spins'. The list leaves out further states, from +0.4 up."]}}